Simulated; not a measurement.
{"formula": "SrGeN2", "space_group": "I-42d", "property": "orbital make-up of the electronic states", "method": {"name": "r²SCAN, with Löwdin's projections of the states", "program": "our DFT code", "known_error": "In our tests on 61 crystals, our DFT code and VASP agreed within 0.05 eV on a centre and 1 point on a share nine times in ten, but another choice of orbitals often changes a share by 10 to 60% of itself, and typically moves a centre by 0.1 eV, or by 0.3 for an early metal's d and 0.7 for a metal's p."}, "notes": ["Our DFT code projects the states on free atoms' orbitals, made orthogonal by Löwdin's method, and our own script averages over energy, so counts and shares are approximate.", "A shell's centre is the mean energy of the middle 80% of its filled states, over all its element's atoms, and its marks are the means around their 10% and 90% points. Its count includes its share of the bonds, so a formally empty shell has one too.", "What a shell has below the lowest energy that is counted, as in the 2s bands of N, O and F, is left out, so its count can be short.", "Energies are from the valence-band top, and states are counted down to −12 eV, or −17 for Ge 4s. A shell may have gaps between its marks, so its centre is a mean and needn't be a level. Weight in a distant band can pull a mark far out, and the centre too.", "The shares of the highest filled and the lowest empty state are means over any states that are degenerate with them. Those within 0.3 eV can differ, since a flatter band nearby can outweigh that state.", "The empty d shell of Sr is projected on for the shares, and not for the counts.", "The d shell of Sr is wide enough to take in part of the neighbours' states, so its weight in the filled states can be too high.", "The remaining notes are on the crystal's structure and ground state.", "The gap in r²SCAN is typically 20 to 30% too narrow, by our tests."], "caution": "Some of these results are doubtful; see the notes after them.", "values": {"filled_shells": {"Ge 4s": {"electrons_per_atom": 0.9, "centre_eV": -9.87, "lower_mark_eV": -15.3, "upper_mark_eV": -4.8}, "Ge 4p": {"electrons_per_atom": 1.3, "centre_eV": -3.8, "lower_mark_eV": -6.2, "upper_mark_eV": -1.7}, "N 2p": {"electrons_per_atom": 4.5, "centre_eV": -2.09, "lower_mark_eV": -5.6, "upper_mark_eV": -0.5}}, "shares_within_0.3_eV_of_the_valence_band_top_percent": {"N 2p": 92, "Sr 4d": 3, "Ge 4p": 1, "the rest": 4}, "shares_within_0.3_eV_of_the_conduction_band_bottom_percent": {"N 2p": 13, "Ge 4s": 9, "Sr 4d": 1, "the rest": 77}, "shares_of_the_highest_filled_state_percent": {"N 2p": 95, "Sr 4d": 3, "the rest": 2}, "shares_of_the_lowest_empty_state_percent": {"N 2p": 9, "Ge 4s": 8, "the rest": 82}}, "structure": {"cell": {"a": 5.646, "c": 7.19}, "sites": [["Sr", "4a", 0, 0, 0], ["Ge", "4b", 0, 0, 0.5], ["N", "8d", 0.3499, 0.25, 0.125]], "relaxed_in": "r²SCAN", "starting_structure": "a calculated one from the Open Quantum Materials Database"}, "ground_state": {"method": "r²SCAN", "program": "our DFT code", "energy_above_hull_meV_per_atom": 23, "magnetic_order": "none"}, "notes_on_the_results": {"notes": ["The rest of the states lies in shells that aren't named, such as most elements' outer s, or in no orbital, as between the atoms. At the conduction-band bottom it is so large that the named shells are a poor description. Most metals' empty p shells aren't projected on, so their neighbours' counts and shares take in part of that weight.", "The remaining notes are on the crystal's structure and ground state.", "The crystal lies 23 meV per atom above another structure of this formula, one from Alexandria in space group C2/c."]}, "run_times": {"this_property": ["Our DFT code, r²SCAN single point with density of states, 2 runs (8 atoms, 7×7×7 k-mesh, 14×14×14 k-mesh for the density of states): 14 to 18 s each on 16 vCPUs (AMD EPYC).", "Of these, the runs added for the analysis of the shells (methods run: r²SCAN) used 4.8 vCPU-minutes.", "Of these, the runs added for the analysis of the band edges (methods run: r²SCAN) used 3.7 vCPU-minutes.", "A calculation may also rest on runs that weren't added for it."]}}